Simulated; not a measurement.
{"formula": "MgMnCo", "space_group": "P4mm", "property": "Bader charges", "method": {"name": "r²SCAN, with Bader's analysis of the density", "program": "our DFT code", "known_error": "In our tests on over 100 crystals, our DFT code's and VASP's mean charges of an element differed by 0.01 e in the median, and by about 0.3 e at most, in perchlorates, where our DFT code's match a calculation with all the electrons."}, "notes": ["Sites are numbered by element in the order of the structure's list, and are given only where an element's atoms differ by 0.05 e or more.", "A Bader charge is not an oxidation state: in a salt it's usually smaller, and in an alloy it also counts how the atoms share the space.", "Our own script averages the atoms' charges, and gives any maximum of the density on a bond between two like atoms of a non-metal or metalloid to those atoms.", "Electrons between the atoms, as in an electride, count as an atom's unless the density has a maximum there.", "The remaining notes are on the crystal's structure and ground state.", "r²SCAN puts the magnetic metals Cr, Fe and Co too low in energy beside many of their compounds, so one that has been made can seem unstable, most of all where that element is among its competing phases.", "r²SCAN can give a metal moments that are too large, or that the real one lacks, and can choose the wrong order.", "r²SCAN's large moments on Mn made several metals' volumes over 5% too large in our tests."], "caution": "The crystal's structure or ground state is in some doubt; see the notes after the results.", "structure": {"cell": {"a": 2.992, "c": 9.814}, "sites": [["Mg", "1a", 0, 0, 0], ["Mg", "1b", 0.5, 0.5, 0.2385], ["Mn", "1a", 0, 0, 0.4356], ["Mn", "1a", 0, 0, 0.7123], ["Co", "1b", 0.5, 0.5, 0.5635], ["Co", "1b", 0.5, 0.5, 0.8429]], "relaxed_in": "r²SCAN", "starting_structure": "a calculated one from the Alexandria database"}, "values": {"mean_charges_e": {"Mg": 1.21, "Mn": -0.16, "Co": -1.06}, "charges_of_unlike_sites_e": {"Mg1": 1.41, "Mg2": 1.02, "Mn1": -0.74, "Mn2": 0.43, "Co1": -0.55, "Co2": -1.57}, "mean_basin_volumes_Å3": {"Mg": 9.1, "Mn": 16.6, "Co": 18.2}}, "ground_state": {"method": "r²SCAN", "program": "our DFT code", "energy_above_hull_meV_per_atom": 120, "magnetic_order": "antiferromagnetic", "kind_of_order_is_decided_in_this_method": false}, "notes_on_the_results": {"notes": ["The remaining notes are on the crystal's structure and ground state.", "The magnetic order is undecided, since the lowest states are too close to rank with confidence."]}, "run_times": {"this_property": ["Our DFT code, r²SCAN single point with Bader charges (12 atoms, 576 k-points, spin-polarised): 39 s on 16 vCPUs (AMD EPYC)."]}}